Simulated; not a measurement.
{"material": "amorphous Nb₀.₇Si₀.₃O₁.₇₁N₀.₄₃ on GaN", "family": "amorphous insulators on GaN and silicon carbide", "design": {"channel": "GaN", "host": "Nb", "guest": "Si", "share": 0.3, "nitrogen": 0.2}, "what": "one cell of amorphous Nb₀.₇Si₀.₃O₁.₇₁N₀.₄₃", "formula": "Nb24N14O59Si10", "method": "Quenched from the melt with the learned potential PET-MAD, which also gave the vibrations, and relaxed with its cell in r²SCAN (our DFT code). The gap with vibrations is from one snapshot, so its difference from the gap at rest is noisy. A gap is at Γ. It passes over one filled level for every 20 anions, and up to as many empty ones that are spread over fewer than ten atoms. The optical permittivity is from r²SCAN in VASP.", "check_against_measurements": {"summary": "Barriers for holes were compared with 18 photoemission values from three groups, mostly of simple oxides on GaN. A change of insulator within one group's values was 0.63 eV off, against 1.03 eV for predicting no change, but among the metal oxides alone it was hardly better than predicting no change. Barriers for electrons failed the same check (1.6 eV off, no better than no change), and oxynitrides, the interface's own dipole and the other properties are unchecked.", "properties": {"barrier for holes": {"bar": "missed, with an error in a change of 0.63 eV, where 0.5 was allowed and predicting no change gives 1.03", "least_change_taken_as_resolved": "0.65 eV"}}, "failed": {"barrier for electrons": "an error in a change of 1.63 eV, against a bar of 0.50 and 1.60 for predicting no change"}}, "known_limit": "Against 12 measured cases on GaN and SiC, ten of this method's conduction edges were within about 0.8 eV, as often high as low. MgO's was about 3 eV too low, and that of an oxide of Al and Ti 1.5 eV too high. So a change in the barrier for electrons between insulators was no better than predicting none.", "caveats": ["By our own rule, a cell is partly crystallised if its cations' strongest Bragg peak is over half a perfect crystal's. Glassy ones have 0.15 to 0.4 of it, and some lie between.", "The hybrid's gaps of these glasses can miss those of real films by about 2 eV either way. Silica's is 9.9 eV against a measured 8.9 (Afanas'ev and Stesmans, 2000), and MgO's barriers on GaN are 2.3 eV for holes and 0.1 for electrons, against a measured 1.2 and 2.8 (Supardan and colleagues, 2019)."], "quench_ps": 14.1, "partly_crystallised": false, "gap_ev": {"r2scan": 2.885, "hse06": 3.73, "dielectric_dependent_pbe0": 4.618, "dielectric_dependent_pbe0_with_vibrations": 4.283}, "cations": {"Nb": {"anions_around": 5.333, "median_bond_angstrom": 1.941}, "Si": {"anions_around": 4.1, "median_bond_angstrom": 1.633}}, "largest_force_left_ev_angstrom": 0.042, "structure_from_learned_potential": {"lattice_angstrom": [[12.255, 0.0, 0.0], [0.0, 12.255, 0.0], [0.0, 0.0, 12.255]], "sites_fractional": [["Si", 0.8127, 0.7317, 0.6015], ["Si", 0.9216, 0.4315, 0.3232], ["Nb", 0.1345, 0.805, 0.1191], ["O", 0.6479, 0.1408, 0.1263], ["O", 0.2562, 0.8249, 0.4028], ["Si", 0.3374, 0.0495, 0.7145], ["O", 0.0427, 0.0845, 0.726], ["Nb", 0.0875, 0.4219, 0.6607], ["N", 0.6801, 0.4377, 0.6537], ["O", 0.0653, 0.1862, 0.1826], ["O", 0.2572, 0.995, 0.8097], ["O", 0.8391, 0.4384, 0.4235], ["O", 0.2744, 0.1639, 0.6996], ["O", 0.2583, 0.7623, 0.2003], ["N", 0.9398, 0.4252, 0.674], ["O", 0.9086, 0.5317, 0.2413], ["O", 0.169, 0.7789, 0.9717], ["O", 0.8977, 0.3214, 0.2479], ["O", 0.6864, 0.1068, 0.4486], ["Nb", 0.5327, 0.923, 0.3039], ["O", 0.34, 0.37, 0.1875], ["Nb", 0.4418, 0.7275, 0.7905], ["N", 0.2474, 0.9742, 0.0442], ["N", 0.0991, 0.9737, 0.5405], ["O", 0.657, 0.5371, 0.0102], ["O", 0.7425, 0.344, 0.0665], ["Nb", 0.8933, 0.6844, 0.2202], ["Nb", 0.7367, 0.234, 0.1788], ["O", 0.0617, 0.941, 0.1559], ["Nb", 0.3663, 0.0439, 0.1206], ["Nb", 0.8969, 0.9427, 0.0908], ["O", 0.1708, 0.7697, 0.6184], ["O", 0.8203, 0.6556, 0.9278], ["N", 0.0306, 0.7056, 0.1528], ["O", 0.5169, 0.0719, 0.3304], ["O", 0.4265, 0.2634, 0.3551], ["Nb", 0.397, 0.2918, 0.0585], ["O", 0.508, 0.8995, 0.4664], ["O", 0.9267, 0.841, 0.9847], ["Si", 0.3271, 0.8262, 0.2922], ["Nb", 0.6112, 0.91, 0.0094], ["O", 0.6295, 0.9969, 0.6441], ["O", 0.8269, 0.6045, 0.5757], ["O", 0.4589, 0.0676, 0.7591], ["Nb", 0.3584, 0.458, 0.8206], ["Nb", 0.598, 0.3375, 0.7249], ["O", 0.6781, 0.8931, 0.319], ["Nb", 0.7313, 0.1484, 0.5892], ["O", 0.1574, 0.1583, 0.9457], ["N", 0.289, 0.7547, 0.791], ["Nb", 0.913, 0.7529, 0.8442], ["O", 0.0156, 0.2081, 0.3843], ["O", 0.7672, 0.6761, 0.1325], ["O", 0.4855, 0.7186, 0.6355], ["O", 0.5721, 0.2519, 0.5447], ["Si", 0.5698, 0.9952, 0.7633], ["Nb", 0.5749, 0.842, 0.5855], ["O", 0.2169, 0.2857, 0.3566], ["O", 0.7451, 0.9536, 0.0694], ["O", 0.1081, 0.3087, 0.776], ["N", 0.3053, 0.1695, 0.1812], ["O", 0.6239, 0.0028, 0.882], ["O", 0.8933, 0.9748, 0.4313], ["Si", 0.1016, 0.3075, 0.413], ["O", 0.3494, 0.9542, 0.2623], ["Nb", 0.159, 0.6508, 0.7296], ["Nb", 0.9673, 0.958, 0.6254], ["N", 0.7092, 0.7936, 0.5277], ["O", 0.8706, 0.8592, 0.2312], ["O", 0.9094, 0.8161, 0.5599], ["O", 0.9715, 0.8825, 0.7581], ["O", 0.6642, 0.1957, 0.7262], ["Nb", 0.218, 0.8861, 0.5405], ["O", 0.8058, 0.2732, 0.563], ["Nb", 0.819, 0.8594, 0.3939], ["Nb", 0.102, 0.0852, 0.0706], ["O", 0.3347, 0.9675, 0.6117], ["Nb", 0.8183, 0.4453, 0.581], ["N", 0.0313, 0.666, 0.8136], ["Nb", 0.5658, 0.207, 0.4019], ["O", 0.425, 0.8468, 0.9288], ["N", 0.4458, 0.5864, 0.8444], ["N", 0.6343, 0.7666, 0.9843], ["O", 0.1018, 0.5693, 0.6076], ["Si", 0.6429, 0.4061, 0.0015], ["O", 0.435, 0.1388, 0.016], ["O", 0.4444, 0.3758, 0.7198], ["Si", 0.3194, 0.2736, 0.2766], ["O", 0.8475, 0.0535, 0.6307], ["O", 0.6281, 0.3704, 0.8752], ["O", 0.5404, 0.8641, 0.752], ["N", 0.2175, 0.506, 0.7661], ["O", 0.8017, 0.7483, 0.7323], ["O", 0.5359, 0.3603, 0.0667], ["N", 0.9631, 0.066, 0.0193], ["Nb", 0.1452, 0.1658, 0.7906], ["O", 0.1193, 0.3257, 0.5421], ["O", 0.4521, 0.7844, 0.2987], ["Nb", 0.2791, 0.8735, 0.9085], ["O", 0.8796, 0.7141, 0.3712], ["O", 0.8593, 0.1279, 0.2215], ["N", 0.3346, 0.36, 0.9417], ["Si", 0.9616, 0.2029, 0.2631], ["O", 0.6604, 0.2842, 0.3055], ["O", 0.5146, 0.9431, 0.1352], ["Si", 0.7159, 0.6561, 0.01], ["O", 0.0474, 0.4181, 0.363]]}, "structure_after_r2scan": {"lattice_angstrom": [[12.261, -0.259, -0.051], [-0.259, 11.956, -0.07], [-0.051, -0.07, 11.952]], "sites_fractional": [["Si", 0.8094, 0.7398, 0.6077], ["Si", 0.9084, 0.4297, 0.3236], ["Nb", 0.1178, 0.8067, 0.0991], ["O", 0.6624, 0.1112, 0.0991], ["O", 0.2512, 0.7952, 0.4026], ["Si", 0.3428, 0.0726, 0.7036], ["O", 0.0538, 0.0893, 0.715], ["Nb", 0.0861, 0.4359, 0.671], ["N", 0.6742, 0.427, 0.6676], ["O", 0.0629, 0.2016, 0.1903], ["O", 0.2733, 0.0036, 0.8007], ["O", 0.8334, 0.4351, 0.432], ["O", 0.2747, 0.1862, 0.6977], ["O", 0.2381, 0.7575, 0.1845], ["N", 0.9389, 0.4464, 0.6866], ["O", 0.885, 0.5254, 0.2356], ["O", 0.1745, 0.7813, 0.9544], ["O", 0.8804, 0.3104, 0.2524], ["O", 0.702, 0.1191, 0.4364], ["Nb", 0.5271, 0.8952, 0.3068], ["O", 0.3346, 0.3639, 0.195], ["Nb", 0.4829, 0.729, 0.8301], ["N", 0.2457, 0.9739, 0.0489], ["N", 0.1081, 0.9738, 0.5191], ["O", 0.6638, 0.532, 0.9831], ["O", 0.7375, 0.3355, 0.0573], ["Nb", 0.8762, 0.6827, 0.2099], ["Nb", 0.7343, 0.22, 0.1659], ["O", 0.0638, 0.9477, 0.1643], ["Nb", 0.3614, 0.0354, 0.1336], ["Nb", 0.9053, 0.955, 0.0925], ["O", 0.1882, 0.7952, 0.6378], ["O", 0.8247, 0.6739, 0.93], ["N", 0.0145, 0.7015, 0.1425], ["O", 0.5149, 0.0499, 0.3486], ["O", 0.4189, 0.2469, 0.3579], ["Nb", 0.3975, 0.2934, 0.0642], ["O", 0.4912, 0.8607, 0.4703], ["O", 0.9637, 0.852, 0.986], ["Si", 0.3147, 0.8029, 0.2855], ["Nb", 0.6093, 0.9171, 0.0036], ["O", 0.6319, 0.9997, 0.627], ["O", 0.8106, 0.6078, 0.5855], ["O", 0.4648, 0.1098, 0.7439], ["Nb", 0.3615, 0.4571, 0.8234], ["Nb", 0.5826, 0.3174, 0.7158], ["O", 0.6722, 0.8753, 0.3238], ["Nb", 0.7413, 0.1389, 0.5868], ["O", 0.1692, 0.1598, 0.9494], ["N", 0.3198, 0.7558, 0.7997], ["Nb", 0.9278, 0.7659, 0.8441], ["O", 0.0031, 0.206, 0.393], ["O", 0.743, 0.6832, 0.126], ["O", 0.536, 0.7066, 0.6803], ["O", 0.5693, 0.2387, 0.5494], ["Si", 0.5764, 0.0358, 0.7512], ["Nb", 0.5748, 0.8398, 0.5958], ["O", 0.2097, 0.2897, 0.3676], ["O", 0.7572, 0.9255, 0.0429], ["O", 0.1014, 0.3184, 0.7866], ["N", 0.2816, 0.1547, 0.1909], ["O", 0.6178, 0.0145, 0.8821], ["O", 0.8983, 0.9781, 0.4382], ["Si", 0.0914, 0.3121, 0.4168], ["O", 0.3483, 0.9365, 0.2704], ["Nb", 0.1739, 0.6636, 0.7395], ["Nb", 0.9788, 0.9625, 0.6097], ["N", 0.7104, 0.801, 0.5301], ["O", 0.8675, 0.8599, 0.2322], ["O", 0.9141, 0.8103, 0.5524], ["O", 0.988, 0.8858, 0.7458], ["O", 0.6589, 0.1651, 0.7335], ["Nb", 0.2293, 0.8926, 0.5295], ["O", 0.8096, 0.2754, 0.5851], ["Nb", 0.8205, 0.8548, 0.3972], ["Nb", 0.117, 0.0942, 0.0833], ["O", 0.3393, 0.9995, 0.5893], ["Nb", 0.8137, 0.4486, 0.5938], ["N", 0.0353, 0.6699, 0.8075], ["Nb", 0.5605, 0.1933, 0.3999], ["O", 0.4379, 0.8713, 0.9513], ["N", 0.4509, 0.5838, 0.8715], ["N", 0.616, 0.7611, 0.951], ["O", 0.1212, 0.5821, 0.6097], ["Si", 0.6382, 0.3993, 0.9938], ["O", 0.4402, 0.1416, 0.0364], ["O", 0.4403, 0.3798, 0.7116], ["Si", 0.3077, 0.2652, 0.2846], ["O", 0.8547, 0.0515, 0.6343], ["O", 0.6057, 0.3418, 0.8748], ["O", 0.5138, 0.9018, 0.7421], ["N", 0.2234, 0.5128, 0.7765], ["O", 0.8034, 0.7678, 0.739], ["O", 0.5338, 0.373, 0.0751], ["N", 0.9738, 0.0779, 0.0241], ["Nb", 0.1497, 0.1776, 0.7921], ["O", 0.1074, 0.3368, 0.5485], ["O", 0.4384, 0.7575, 0.2824], ["Nb", 0.2961, 0.8765, 0.8979], ["O", 0.8681, 0.7052, 0.3668], ["O", 0.8589, 0.111, 0.2147], ["N", 0.3346, 0.3504, 0.9392], ["Si", 0.9548, 0.1977, 0.2656], ["O", 0.6413, 0.2658, 0.2818], ["O", 0.523, 0.9373, 0.1427], ["Si", 0.7092, 0.6616, 0.9933], ["O", 0.0368, 0.4191, 0.3574]]}, "run_times": ["r²SCAN and HSE06 on the channel's crystal in our DFT code (4 atoms): 11 s on 16 vCPUs (Intel Xeon).", "melt, quench and vibrations of the glass with PET-MAD, 6 runs (107 atoms): 812 to 2,310 s each on 4 vCPUs (AMD EPYC, Intel Xeon).", "r²SCAN relaxation of the glass in our DFT code, 6 runs (107 atoms): 231 to 570 s each on 16 vCPUs (AMD EPYC, Intel Xeon).", "levels of the glass in our DFT code, once with HSE06 and twice with dielectric-dependent PBE0, 6 runs (107 atoms): 359 to 944 s each on 16 vCPUs (AMD EPYC, Intel Xeon).", "melt and quench of the insulator on the channel with PET-MAD, 10 runs (289 atoms): 555 to 2,943 s each on 16 vCPUs (AMD EPYC, Intel Xeon).", "r²SCAN relaxation of the stack in our DFT code, 10 runs (379 atoms): 423 to 1,309 s each on 16 vCPUs (AMD EPYC, Intel Xeon)."]}